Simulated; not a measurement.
{"formula": "RbSb2Te4", "space_group": "P-1", "property": "electric field gradients and quadrupole couplings", "method": {"name": "r²SCAN+rVV10", "program": "dft", "known_error": "In our tests on 74 crystals, 83 quadrupole couplings of various elements lay typically 10% from the measured ones, and within 25% four times in five, though small ones can be far off."}, "notes": ["The gradients are for atoms at rest. Vzz is the tensor's principal value of largest size. A coupling is the size of eQVzz/h, for the isotope's tabulated quadrupole moment Q (Stone, IAEA, INDC(NDS)-0833, 2021). A site's number counts its element's sites in the structure's order.", "Spin–orbit coupling is left out, which can move the gradients at and beside Sb and Te. In our tests it moved some heavy elements' by next to nothing, and Bi's in Bi₂Se₃ by over half.", "The remaining notes are on the crystal's structure and ground state.", "Without spin–orbit coupling, a narrow gap in r²SCAN+rVV10 of a compound of Sb, Te, Hg or Tl can be too wide as well as too narrow."], "caution": "Some of these results are doubtful; see the notes after them.", "values": {"sites": {"Rb": {"Vzz_1e21_V_per_m2": -1.97, "asymmetry": 0.53, "isotope": "87Rb", "quadrupole_coupling_size_MHz": 6.37, "highest_NQR_line_MHz": 3.33}, "Sb1": {"Vzz_1e21_V_per_m2": -18.3, "asymmetry": 0.12, "Vzz_axis": "towards a neighbouring Te", "isotope": "121Sb", "quadrupole_coupling_size_MHz": 240, "highest_NQR_line_MHz": 71.8}, "Sb2": {"Vzz_1e21_V_per_m2": -15.8, "asymmetry": 0.53, "Vzz_axis": "at 62° to its shortest bond (to Te)", "isotope": "121Sb", "quadrupole_coupling_size_MHz": 208, "highest_NQR_line_MHz": 59.4}, "Te1": {"Vzz_1e21_V_per_m2": 37.1, "asymmetry": 0.63}, "Te2": {"Vzz_1e21_V_per_m2": 41.2, "asymmetry": 0.84}, "Te3": {"Vzz_1e21_V_per_m2": -43.2, "asymmetry": 0.66}, "Te4": {"Vzz_1e21_V_per_m2": -65.4, "asymmetry": 0.85}}}, "structure": {"cell": {"a": 6.89, "b": 7.511, "c": 10.242, "alpha": 80.34, "beta": 84.56, "gamma": 73.98}, "sites": [["Rb", "2i", 0.1685, 0.1902, 0.0561], ["Sb", "2i", 0.1579, 0.194, 0.5315], ["Sb", "2i", 0.4524, 0.6041, 0.6582], ["Te", "2i", 0.0882, 0.4959, 0.709], ["Te", "2i", 0.2226, 0.8597, 0.3773], ["Te", "2i", 0.3386, 0.9409, 0.7662], ["Te", "2i", 0.3871, 0.6137, 0.092]], "relaxed_in": "r²SCAN+rVV10", "starting_structure": "a guess, made by putting other elements into another crystal's structure, and relaxing or resizing it with learned potentials"}, "ground_state": {"method": "r²SCAN+rVV10", "program": "dft", "energy_above_hull_meV_per_atom": 0, "magnetic_order": "none"}, "notes_on_the_results": {"notes": ["By Löwdin's projections, Sb1's p orbital along the axis of Vzz holds 1.01 electrons, and the two across it 0.88 each on average; Sb2's p orbital along the axis of Vzz holds 1.05 electrons, and the two across it 0.89 each on average. These counts move charge from anions to cations, so they compare only between sites with like neighbours, and to about 0.03 electron. In our tests an imbalance of under 0.2 electron followed the gradient poorly.", "Where the asymmetry is near 1, Vzz's sign and axis say little."]}, "run_times": {"this_property": ["r²SCAN+rVV10 single point with electric field gradients (14 atoms, 90 k-points): 27 s on 16 vCPUs (Intel Xeon).", "r²SCAN+rVV10 single point (14 atoms, 90 k-points): 47 s on 16 vCPUs (Intel Xeon).", "Together these used 20 vCPU-minutes."]}}